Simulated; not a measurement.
{"formula": "MgTiIrCu", "space_group": "F-43m", "property": "plasma frequency and Fermi velocity", "method": {"name": "r²SCAN", "program": "The DFT code and BoltzTraP2 26.3.1", "known_error": "In our tests on 28 metals, its plasma frequencies missed the measured ones by 13% in the median and were mostly too high, most of all in the magnets Fe and FeSn, at 1.7 and 2.6 times the measured."}, "notes": ["BoltzTraP2 interpolated the bands from 120 irreducible k-points. The sums over the Fermi surface are at 300 K, without spin–orbit coupling. The plasma frequency is Drude's, unscreened. All electrons are taken to have one mean free path λ, which isn't calculated. Correlations that make electrons heavier are left out."], "values": {"plasma_frequency_eV": 4.58, "rms_fermi_velocity_1e5_m_per_s": 4.56, "resistivity_times_mean_free_path_1e-16_ohm_m2": 10.9}, "structure": {"cell": {"a": 6.153}, "sites": [["Mg", "4a", 0, 0, 0], ["Ti", "4b", 0.5, 0.5, 0.5], ["Ir", "4c", 0.25, 0.25, 0.25], ["Cu", "4d", 0.75, 0.75, 0.75]], "relaxed_in": "r²SCAN", "starting_structure": "a calculated one from the Alexandria database"}, "ground_state": {"method": "r²SCAN", "program": "dft", "energy_above_hull_meV_per_atom": 70, "magnetic_order": "none"}, "notes_on_the_results": {"notes": ["On their own k-mesh, these sums have 0.56 states per eV and atom at the Fermi level."]}, "run_times": {"this_property": ["r²SCAN single point with band energies, 3 runs (4 atoms, 9×9×9 k-mesh): from 12 s (bands at 56 k-points) to 20 s (bands at 320 k-points) on 4 vCPUs (Intel Xeon), summing to 45 s.", "BoltzTraP2, band interpolation and Boltzmann transport, 2 runs (4 atoms, 2 bands): 5 s (56 irreducible k-points) and 5 s (120 irreducible k-points) on 4 vCPUs (Intel Xeon).", "Together these used 3.7 vCPU-minutes."]}}